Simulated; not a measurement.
{"formula": "Cs2CaPuCl6", "space_group": "Fm-3m", "property": "orbital make-up of the electronic states", "method": {"name": "r²SCAN+U (U = 1 eV on Pu), with Löwdin's projections of the states", "program": "dft", "known_error": "We haven't tested it with a U on an f shell, and without a U another choice of orbitals often changes a share by 10 to 60% of itself, and typically moves a centre by 0.1 eV, or by 0.3 for an early metal's d and 0.7 for a metal's p."}, "notes": ["The DFT code projects the states on free atoms' orbitals, made orthogonal by Löwdin's method, and our own script averages over energy, so counts and shares are approximate.", "A shell's centre is the mean energy of the middle 80% of its filled states, over all its element's atoms, and its marks are the means around their 10% and 90% points. Its count includes its share of the bonds, so a formally empty shell has one too.", "Energies are from the valence-band top, and states are counted down to −12 eV, or −17 for Cs 5p, Pu 6d and Cl 3p. A shell may have gaps between its marks, so its centre is a mean and needn't be a level. Weight in a distant band can pull a mark far out, and the centre too.", "The U lowers the filled states of the shell that it acts on and raises the empty ones, so these figures depend on its size.", "In reality the 5f states of Pu are much changed by spin–orbit coupling and by correlation, which are left out, so their figures are only a rough guide.", "The shares of the highest filled and the lowest empty state are means over any states that are degenerate with them. Those within 0.3 eV can differ, since a flatter band nearby can outweigh that state.", "The rest of the states lies in shells that aren't named, such as most elements' outer s, or in no orbital, as between the atoms. At the lowest empty state it is so large that the named shells are a poor description. Most metals' empty p shells aren't projected on, so their neighbours' counts and shares take in part of that weight.", "The empty d shell of Ca is projected on for the shares, and not for the counts.", "The empty d shell of Cs isn't projected on, so the other atoms' shares take in part of that weight.", "The d shells of Ca and Pu are wide enough to take in part of the neighbours' states, so their weight in the filled states can be too high.", "These states are calculated without spin–orbit coupling, which would split Cs 5p.", "The remaining notes are on the crystal's structure and ground state.", "In our tests, r²SCAN+U put plutonium's dihalides, Pu₂Cl₅ and Pu₂Br₅ 40 to 110 meV per atom below mixtures of the metal and the trihalide. That is doubtful, since a study of the phase diagram of Pu and PuCl₃ found no lower chloride (Los Alamos report LADC-5728).", "The ground state's two gaps alone don't show whether spin–orbit coupling has inverted the bands.", "With spin–orbit coupling a gap in r²SCAN+U is usually too narrow, unless the bands are inverted, so it needn't be nearer the real one than the gap without.", "r²SCAN+U can choose the wrong magnetic order, or give one to a crystal that really has none."], "caution": "The crystal's structure or ground state is in some doubt; see the notes after the results.", "values": {"filled_shells": {"Cs 5p": {"electrons_per_atom": 6.0, "centre_eV": -10.97, "lower_mark_eV": -11.0, "upper_mark_eV": -10.9}, "Pu 6d": {"electrons_per_atom": 1.0, "centre_eV": -6.17, "lower_mark_eV": -7.3, "upper_mark_eV": -5.6}, "Pu 5f": {"electrons_per_atom": 6.0, "centre_eV": -0.35, "lower_mark_eV": -1.0, "upper_mark_eV": 0.0}, "Cl 3p": {"electrons_per_atom": 5.6, "centre_eV": -5.81, "lower_mark_eV": -6.6, "upper_mark_eV": -5.2}}, "shares_within_0.3_eV_of_the_valence_band_top_percent": {"Pu 5f": 97, "Cl 3p": 1, "the rest": 1}, "shares_within_0.3_eV_of_the_conduction_band_bottom_percent": {"Pu 6d": 42, "Ca 3d": 26, "Cl 3p": 2, "Pu 5f": 1, "the rest": 30}, "shares_of_the_highest_filled_state_percent": {"Pu 5f": 95, "Cl 3p": 3, "the rest": 2}, "shares_of_the_lowest_empty_state_percent": {"Pu 6d": 1, "the rest": 99}, "other_spins_edge_below_the_valence_band_top_eV": 4.97, "other_spins_edge_above_the_conduction_band_bottom_eV": 0.13, "top_and_bottom_have_opposite_spins": false}, "structure": {"cell": {"a": 11.068}, "sites": [["Cs", "8c", 0.25, 0.25, 0.25], ["Ca", "4a", 0, 0, 0], ["Pu", "4b", 0.5, 0.5, 0.5], ["Cl", "24e", 0.244, 0, 0]], "relaxed_in": "r²SCAN+U (U = 1 eV on Pu)", "starting_structure": "a calculated one from the Alexandria database"}, "ground_state": {"method": "r²SCAN+U", "program": "dft", "energy_above_hull_meV_per_atom": 6, "magnetic_order": "ferromagnetic", "kind_of_order_is_decided_in_this_method": false}, "notes_on_the_results": {"notes": ["The highest energy at which Cs 5p holds most of the states is −10.89 eV, and the next band begins 3.45 eV above that.", "The remaining notes are on the crystal's structure and ground state.", "The lowest calculated mixture of competing phases rests on the fitted energy of Pu, with which that metal's compounds can be off by 1 eV for each of its atoms. Alloys and other metal-rich compounds of Pu are left out in r²SCAN+U, and one of them might lower the mixture.", "The ground state's moments on plutonium are the spins alone, without the orbital moments that spin–orbit coupling brings. The real moments on plutonium, and their order, may be quite different, or they may vanish.", "The magnetic order is undecided, since the lowest states are too close to rank with confidence. The spins lie 7.8 Å or more apart and hardly couple, so they would be paramagnetic at all but the lowest temperatures.", "The gap depends on the order: in r²SCAN+U and on the same k-points, another state, with opposed spins and no net moment, has a gap that is 0.06 eV wider.", "An order of the f orbitals strains the crystal by up to 0.3% and shifts atoms by up to 0.02 Å, which is averaged out in the structure that is given.", "The electrons with a U may settle in several states, and this is the lowest that a search found in this cell."]}, "run_times": {"this_property": ["r²SCAN+U single point with density of states, 2 runs (10 atoms, 5×5×5 k-mesh, 9×9×9 k-mesh for the density of states, spin-polarised): 19 to 62 s each on 16 vCPUs.", "Of these, the runs added for the analysis of the shells (methods run: r²SCAN+U) used 17 vCPU-minutes.", "Of these, the runs added for the analysis of the band edges (methods run: r²SCAN+U) used 5.1 vCPU-minutes.", "A calculation may also rest on runs that weren't added for it."]}}